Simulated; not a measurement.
{"formula": "Sr2N", "space_group": "R-3m", "property": "barrier to an atom's migration", "of": {"atom": "Sr", "mechanism": "interstitial", "path": "the easiest"}, "method": {"name": "r²SCAN+rVV10 in a supercell, on paths from nudged elastic bands in the learned potential PET-MAD", "program": "The DFT code, with UPET 0.3.1 and ASE 3.30 for the paths", "known_error": ""}, "notes": ["The barrier is the least energy, above the lowest form of one isolated interstitial, at which the hops that were found join into an endless path. The energy to make the interstitial, its binding to other defects, and zero-point motion are left out.", "The supercell has 48 atoms and repeats every 11.2 Å, with the crystal's lattice held. The interstitial is neutral, since the crystal is a metal.", "The potential's own figures, the hops' lengths and the size corrections come from structures that the learned potential PET-MAD relaxed and DFT didn't. The potential was trained on r²SCAN.", "Each energy has its own size correction, for the strain between the defect and its periodic copies, which the potential finds in a cell of 192 atoms.", "The search follows a limited number of forms and hops, and can miss a lower path.", "Fixed settings of the search for hops, unless a run says otherwise: BFGS relaxes the defect's forms to 0.015 eV/Å or for 150 steps, whichever comes first. Each hop is first relaxed halfway along, in up to 5 of the roomiest ways past the atoms in between. Only hops that may bear on a barrier, and a few more, get a band, by one of those ways. Another way gets one only if its middle lies below that band's top, so a lower way can be missed. A band starts with 5 to 9 images between its ends, and has springs of 1 eV/Å² and the improved tangent. FIRE moves it to 0.3 eV/Å or for 25 steps, and then, with its top image climbing and looser limits for the others, to 0.04 eV/Å or for 80 steps. A band that passes a resting place is split there. A top image that hasn't settled is then moved on its own, by BFGS. A hop is given up if its ends relax to other places, if over 0.12 eV/Å is left on its top image, or if an atom jumps over 2.2 Å between images. In a larger cell BFGS relaxes each form and saddle to 0.01 eV/Å or for 110 steps, with a saddle kept from moving along its unstable mode, or along its band if none is found. It counts as lost there if its fastest atom's distance to one of its 4 nearest neighbours changes by over 0.3 Å. Any band still running 120 minutes into the search is stopped, and so is any relaxation at 180 minutes.", "Fixed settings of the denser bands in PET-MAD: up to 12 hops that still have no saddle, and may decide the easiest path or the barrier that was asked for, get such bands from two starts, and keep the lower. Those have 7 to 35 images between their ends, whatever number the run has set, and springs of 5 eV/Å². FIRE moves them whole for up to 250 steps, and only then do their top images climb, by BFGS. They are given up 220 minutes into the search, and in this potential the search's other two limits on time are 180 minutes longer than usual.", "Fixed settings of DFT's correction of a hop: it takes up to 10 quasi-Newton steps, which start from the potential's force constants and move no atom over 0.2 Å. They end once the next is predicted to change the energy by under 0.02 eV, or 0.06 after the last that is allowed, and that change is added. A saddle whose first forces reach 0.15 eV/Å (rms) is also tested by a step off it, if any step is left."], "values": {"barrier_eV": 0.42, "path_crosses_the_crystal": "in the ab plane", "hops_calculated_in_DFT": [{"between": "form A and form B", "length_Å": 2.46, "saddle_above_the_lowest_form_eV": 0.42}, {"between": "form A and form A", "length_Å": 2.3, "saddle_above_the_lowest_form_eV": 0.65}], "energy_above_the_lowest_form_eV": {"form A": 0.0, "form B": 0.33}, "neighbours_of_the_moving_atom": {"at_the_limiting_saddle": "1 N at 2.47 Å and 3 Sr at 2.84 to 3.10 Å", "nearest_other_atom_there": "N at 3.38 Å", "nearest_N_there_had_they_not_moved": "3.03 Å"}, "size_correction_in_the_barrier_eV": -0.15, "by_the_learned_potential_alone": {"barrier_eV": 0.47, "energies_along_the_limiting_hop_without_size_correction_eV": [0.0, 0.09, 0.26, 0.44, 0.58, 0.61, 0.54], "limiting_hop_bows_by_Å": 0.4}}, "structure": {"cell": {"a": 3.818, "c": 20.894}, "sites": [["Sr", "6c", 0, 0, 0.2681], ["N", "3a", 0, 0, 0]], "relaxed_in": "r²SCAN+rVV10", "starting_structure": "a calculated one from the Materials Project"}, "ground_state": {"method": "r²SCAN+rVV10", "program": "dft", "energy_above_hull_meV_per_atom": 0, "magnetic_order": "none"}, "notes_on_the_results": {"notes": ["As the potential relaxes it, without DFT, the interstitial can rest in several forms. Form A is at (0.00, 0.00, 0.15), with 1 N at 2.41 Å and 4 Sr at 3.09 to 3.16 Å. Form B, which is 0.44 eV higher, is at (0.33, 0.67, 0.09), with 3 N at 2.59 Å and 4 Sr at 2.79 to 3.16 Å.", "For the other form, DFT's energy is that of a structure which the potential relaxed and DFT didn't, since DFT's forces on it were already small.", "On the potential's interstitial and saddle, r²SCAN+rVV10 found forces of 0.08 eV/Å (rms). Relaxing them in r²SCAN+rVV10 moved atoms by up to 0.22 Å. That took 1 step for the interstitial and 2 steps for the saddle.", "Of 33 candidate hops, the potential has a finished band for 19. The search dropped 8 of the 33 beforehand, for lying over about 5 eV halfway or for sliding to another resting place. With no correction for the cell's size, it has the limiting hop's top at 0.61 eV. The lowest hops that this calculation left to the potential are one from form A to form B, in which 2 atoms move together, by 2.75 and 2.25 Å, with its top at 0.58 eV; one from form A to form B, in which 2 atoms move together, by 3.24 and 2.75 Å, at 0.72 eV; one from form B to form B, in which 2 atoms move together, by 3.24 and 2.25 Å, at 0.91 eV. Those with no finished band include one from form A to form B, in which 2 atoms move, by 4.69 and 3.24 Å, whose roughly relaxed middle lies at 0.85 eV.", "No barrier is given for all three directions, since DFT didn't settle the saddle in 10 steps from the learned potential's structure.", "In the supercell the potential has 0.61 eV for the saddle that limits its own easiest path, and on the same structures, with no atom moved, a second potential, PET-OMat, has 0.71 eV."]}, "run_times": {"this_property": ["The learned potential PET-MAD, relaxations and nudged elastic bands for an interstitial's hops, then single points of the smaller cell in PET-OMat (49 atoms, at least 19 paths, minima and saddles relaxed again with 193 atoms): 27 min on 16 vCPUs (AMD EPYC).", "The learned potential PET-MAD, finite-difference Hessian to precondition DFT's steps, 4 runs (49 atoms): 30 to 51 s each on 4 vCPUs (AMD EPYC), summing to 2.4 min.", "r²SCAN+rVV10 single point, 3 runs (49 atoms, 50 k-points): 48 s to 1.9 min each on 16 vCPUs (AMD EPYC), summing to 4.1 min.", "r²SCAN+rVV10 single point, 5 runs (49 atoms, 50 k-points): 56 to 73 s each on 16 vCPUs (AMD EPYC), summing to 5.2 min.", "Together these used 9.9 vCPU-hours."]}}